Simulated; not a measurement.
{"material": "monolayer SnS₂ on V(110)", "family": "contacts to monolayer semiconductors", "design": {"channel": "SnS2", "contact": "V", "face": null}, "system": "monolayer SnS₂ on V(110)", "channel": "SnS₂", "contact": "V", "contact_structure": "bcc", "contact_face": "(110)", "method": "One unstrained sheet on a slab of the contact, relaxed in r²SCAN+rVV10 by our DFT code, with 0.1 eV of Gaussian smearing, from a structure that the learned potential PET-MAD had chosen and relaxed. The free sheet's HSE06 band edges, with spin–orbit shifts from r²SCAN in VASP, are placed by the electrostatic potential at the sheet's innermost atoms. The values are the cells' weighted mean.", "check_against_measurements": {"summary": "Against published spectra of 18 monolayers on clean conductors (such as those of Bruix et al.), hole barriers were 0.20 eV off (root mean square, and 0.64 at worst), and the change from one channel to another 0.13 eV off, while three monolayer transistors' electron barriers (Xing et al. and Liu et al.) were 0.16 to 0.63 eV under the calculated ones. The change from one contact to another is much less sure: in those spectra it was 0.23 eV off, no better than predicting no change (0.20), and in devices, mostly of thicker flakes that were calculated as one sheet, it was 0.34 eV off against 0.42, a gain that rests on one laboratory's series, with only 5 of 14 large calculated changes measured at half their size or more. One more measured contact gave no result, as its relaxation didn't settle. A later comparison, with one spectrum each of MoSSe, WSSe, PtTe₂, phosphorene, arsenene and PbI₂ (such as that of Sakano et al.), was worse: their hole barriers were 0.38 eV off (0.73 for phosphorene), and a change of channel 0.41 eV, against 0.73 for predicting none. Beyond those, only the dichalcogenides of Mo and W, PtSe₂, InSe and GaSe were compared. The other properties, the metallic compounds and most of the other contacts weren't.", "properties": {"electron barrier": {"bar": "missed, with an error of 0.23 eV in a change of contact in spectra, against 0.20 for predicting no change, though it met the bar in devices and, over all the spectra, for a change of channel", "least_change_taken_as_resolved": "0.45 eV"}, "hole barrier": {"bar": "missed, with an error of 0.23 eV in a change of contact in spectra, against 0.20 for predicting no change, though it met the bar in devices and, over all the spectra, for a change of channel", "least_change_taken_as_resolved": "0.45 eV"}}, "failed": {"a barrier's change between two contacts, against spectra": "an error in a change of 0.23 eV, against a bar of 0.40 and 0.20 for predicting no change, though it beat that against devices"}}, "limits": "This is an ideal, clean and static contact to an undoped sheet, unlike a metal that is evaporated straight onto one. The free sheet's edges are moved rigidly, which leaves out the contact's screening of the gap and the mixing of their states. Barriers read from transistors can be far lower. Only pure Fe, Co and Ni have spin, and no charge density wave is looked for, though a contact's free top layer can relax into one. The sheet can shift one thin slab's work function by up to about 0.3 eV.", "caution": "Some of these results are doubtful; see the notes after them.", "definitions": "The electron barrier is the sheet's conduction edge less the Fermi level, and the hole barrier the Fermi level less its valence edge. The spacing is between the two facing planes of atoms. The work of separation parts the two without letting either relax.", "free_sheet": {"structure": "1T", "lattice_A": [3.655, 3.655], "ionisation_energy_eV": 7.399, "electron_affinity_eV": 4.935}, "values": {"electron_barrier_eV": 1.161, "hole_barrier_eV": 1.302, "work_function_of_slab_underside_eV": 4.999, "vacuum_level_change_on_adding_sheet_eV": 1.135, "rigid_work_of_separation_J_per_m2": 8.548, "spacing_between_outer_planes_A": 1.681}, "cells": [{"contact_thickness": "5 planes", "contact_strains": [0.0032, -0.017], "area_A2": 92.56, "weight": 0.5, "values": {"electron_barrier_eV": 1.157, "hole_barrier_eV": 1.307, "work_function_of_slab_underside_eV": 5.005, "vacuum_level_change_on_adding_sheet_eV": 1.124, "rigid_work_of_separation_J_per_m2": 8.532, "spacing_between_outer_planes_A": 1.681}, "largest_force_eV_per_A": 0.027, "structure_from_learned_potential": {"cell_A": [[-1.828, 9.496, 0.0], [-9.138, -3.165, 0.0], [0.0, 0.0, 29.019]], "symbols": ["Sn", "S", "S", "Sn", "S", "S", "Sn", "S", "S", "Sn", "S", "S", "Sn", "S", "S", "Sn", "S", "S", "Sn", "S", "S", "Sn", "S", "S", "V", "V", "V", "V", "V", "V", "V", "V", "V", "V", "V", "V", "V", "V", "V", "V", "V", "V", "V", "V", "V", "V", "V", "V", "V", "V", "V", "V", "V", "V", "V", "V", "V", "V", "V", "V", "V", "V", "V", "V", "V", "V", "V", "V", "V", "V", "V", "V", "V", "V", "V", "V", "V", "V", "V", "V", "V", "V", "V", "V", "V", "V", "V", "V", "V", "V", "V", "V", "V", "V", "V", "V", "V", "V", "V"], "positions_A": [[-12.119, 4.496, 20.514], [-12.162, 6.648, 21.903], [-10.099, 5.49, 17.166], [-13.854, 7.666, 20.251], [-13.974, 9.761, 21.736], [-11.433, 9.682, 17.084], [-8.547, 4.486, 20.468], [-8.488, 6.666, 21.826], [-6.569, 5.502, 17.064], [-10.355, 7.636, 20.351], [-10.309, 9.79, 21.738], [-8.273, 8.361, 17.26], [-12.15, 10.956, 20.379], [-12.153, 12.951, 22.019], [-9.907, 12.384, 17.054], [-4.873, 4.527, 20.358], [-4.856, 6.599, 21.897], [-3.243, 5.453, 17.253], [-6.626, 7.572, 20.287], [-6.647, 9.792, 21.579], [-4.973, 8.267, 17.068], [-8.536, 10.871, 20.215], [-8.486, 12.894, 21.821], [-6.649, 11.95, 17.174], [-3.25, 7.027, 15.597], [-2.149, 4.546, 15.522], [-1.164, 2.197, 15.359], [0.012, 0.041, 15.32], [-5.797, 6.837, 15.44], [-4.726, 4.433, 15.678], [-3.624, 2.136, 15.326], [-2.476, -0.074, 15.316], [-8.416, 6.56, 15.685], [-7.319, 4.203, 15.387], [-6.302, 1.886, 15.519], [-5.075, -0.362, 15.602], [-9.832, 3.922, 15.522], [-8.82, 1.593, 15.434], [-7.768, -0.648, 15.512], [-2.559, 8.23, 13.343], [-1.462, 5.909, 13.343], [-9.504, 0.422, 13.343], [-8.407, -1.899, 13.343], [-5.117, 8.019, 13.343], [-4.021, 5.698, 13.343], [-2.924, 3.376, 13.343], [-1.828, 1.055, 13.343], [-5.848, -1.688, 13.343], [-6.579, 5.487, 13.343], [-5.483, 3.166, 13.343], [-4.386, 0.844, 13.343], [-9.138, 5.276, 13.343], [-8.041, 2.954, 13.343], [-6.945, 0.633, 13.343], [0.0, 0.0, 11.186], [-9.869, 4.01, 11.186], [-8.772, 1.688, 11.186], [-7.676, -0.633, 11.186], [-2.559, -0.211, 11.186], [-3.29, 6.964, 11.186], [-2.193, 4.643, 11.186], [-1.097, 2.321, 11.186], [-5.117, -0.422, 11.186], [-5.848, 6.753, 11.186], [-4.752, 4.432, 11.186], [-3.655, 2.11, 11.186], [-8.407, 6.542, 11.186], [-7.31, 4.221, 11.186], [-6.214, 1.899, 11.186], [-8.407, -1.899, 9.002], [-9.138, 5.276, 9.002], [-8.041, 2.954, 9.002], [-6.945, 0.633, 9.002], [-1.828, 1.055, 9.002], [-2.559, 8.23, 9.002], [-1.462, 5.909, 9.002], [-9.504, 0.422, 9.002], [-4.386, 0.844, 9.002], [-5.117, 8.019, 9.002], [-4.021, 5.698, 9.002], [-2.924, 3.376, 9.002], [-5.848, -1.688, 9.002], [-6.579, 5.487, 9.002], [-5.483, 3.166, 9.002], [-7.676, -0.633, 7.0], [-8.407, 6.542, 7.0], [-7.31, 4.221, 7.0], [-6.214, 1.899, 7.0], [-1.097, 2.321, 7.0], [0.0, 0.0, 7.0], [-9.869, 4.01, 7.0], [-8.772, 1.688, 7.0], [-3.655, 2.11, 7.0], [-2.559, -0.211, 7.0], [-3.29, 6.964, 7.0], [-2.193, 4.643, 7.0], [-5.117, -0.422, 7.0], [-5.848, 6.753, 7.0], [-4.752, 4.432, 7.0]]}, "structure_after_dft": {"cell_A": [[-1.828, 9.496, 0.0], [-9.138, -3.165, 0.0], [0.0, 0.0, 29.019]], "symbols": ["Sn", "S", "S", "Sn", "S", "S", "Sn", "S", "S", "Sn", "S", "S", "Sn", "S", "S", "Sn", "S", "S", "Sn", "S", "S", "Sn", "S", "S", "V", "V", "V", "V", "V", "V", "V", "V", "V", "V", "V", "V", "V", "V", "V", "V", "V", "V", "V", "V", "V", "V", "V", "V", "V", "V", "V", "V", "V", "V", "V", "V", "V", "V", "V", "V", "V", "V", "V", "V", "V", "V", "V", "V", "V", "V", "V", "V", "V", "V", "V", "V", "V", "V", "V", "V", "V", "V", "V", "V", "V", "V", "V", "V", "V", "V", "V", "V", "V", "V", "V", "V", "V", "V", "V"], "positions_A": [[-12.114, 4.511, 20.388], [-12.143, 6.63, 21.836], [-10.135, 5.462, 17.154], [-13.9, 7.676, 20.269], [-13.967, 9.756, 21.787], [-11.434, 9.687, 17.056], [-8.51, 4.494, 20.353], [-8.477, 6.644, 21.762], [-6.578, 5.505, 17.049], [-10.343, 7.671, 20.315], [-10.309, 9.778, 21.783], [-8.27, 8.393, 17.196], [-12.149, 10.893, 20.374], [-12.134, 12.968, 21.894], [-9.918, 12.374, 17.046], [-4.826, 4.496, 20.328], [-4.823, 6.6, 21.816], [-3.219, 5.486, 17.192], [-6.618, 7.627, 20.285], [-6.64, 9.785, 21.675], [-4.993, 8.25, 17.027], [-8.52, 10.821, 20.253], [-8.486, 12.908, 21.768], [-6.664, 11.939, 17.155], [-3.298, 7.002, 15.499], [-2.139, 4.549, 15.47], [-1.151, 2.231, 15.3], [-0.014, 0.044, 15.321], [-5.816, 6.813, 15.392], [-4.714, 4.422, 15.594], [-3.617, 2.12, 15.327], [-2.49, -0.087, 15.288], [-8.441, 6.566, 15.602], [-7.323, 4.199, 15.366], [-6.3, 1.911, 15.468], [-5.088, -0.416, 15.504], [-9.81, 3.938, 15.471], [-8.816, 1.608, 15.371], [-7.781, -0.639, 15.458], [-2.559, 8.23, 13.286], [-1.462, 5.909, 13.286], [-9.504, 0.422, 13.286], [-8.407, -1.899, 13.286], [-5.117, 8.019, 13.286], [-4.021, 5.698, 13.286], [-2.924, 3.376, 13.286], [-1.828, 1.055, 13.286], [-5.848, -1.688, 13.286], [-6.579, 5.487, 13.286], [-5.483, 3.166, 13.286], [-4.386, 0.844, 13.286], [-9.138, 5.276, 13.286], [-8.041, 2.954, 13.286], [-6.945, 0.633, 13.286], [0.0, 0.0, 11.204], [-9.869, 4.01, 11.204], [-8.772, 1.688, 11.204], [-7.676, -0.633, 11.204], [-2.559, -0.211, 11.204], [-3.29, 6.964, 11.204], [-2.193, 4.643, 11.204], [-1.097, 2.321, 11.204], [-5.117, -0.422, 11.204], [-5.848, 6.753, 11.204], [-4.752, 4.432, 11.204], [-3.655, 2.11, 11.204], [-8.407, 6.542, 11.204], [-7.31, 4.221, 11.204], [-6.214, 1.899, 11.204], [-8.407, -1.899, 9.073], [-9.138, 5.276, 9.073], [-8.041, 2.954, 9.073], [-6.945, 0.633, 9.073], [-1.828, 1.055, 9.073], [-2.559, 8.23, 9.073], [-1.462, 5.909, 9.073], [-9.504, 0.422, 9.073], [-4.386, 0.844, 9.073], [-5.117, 8.019, 9.073], [-4.021, 5.698, 9.073], [-2.924, 3.376, 9.073], [-5.848, -1.688, 9.073], [-6.579, 5.487, 9.073], [-5.483, 3.166, 9.073], [-7.676, -0.633, 7.09], [-8.407, 6.542, 7.09], [-7.31, 4.221, 7.09], [-6.214, 1.899, 7.09], [-1.097, 2.321, 7.09], [0.0, 0.0, 7.09], [-9.869, 4.01, 7.09], [-8.772, 1.688, 7.09], [-3.655, 2.11, 7.09], [-2.559, -0.211, 7.09], [-3.29, 6.964, 7.09], [-2.193, 4.643, 7.09], [-5.117, -0.422, 7.09], [-5.848, 6.753, 7.09], [-4.752, 4.432, 7.09]]}}, {"contact_thickness": "6 planes", "contact_strains": [0.0032, -0.017], "area_A2": 92.56, "weight": 0.5, "values": {"electron_barrier_eV": 1.165, "hole_barrier_eV": 1.298, "work_function_of_slab_underside_eV": 4.993, "vacuum_level_change_on_adding_sheet_eV": 1.145, "rigid_work_of_separation_J_per_m2": 8.564, "spacing_between_outer_planes_A": 1.68}, "largest_force_eV_per_A": 0.032, "structure_from_learned_potential": {"cell_A": [[-1.828, 9.496, 0.0], [-9.138, -3.165, 0.0], [0.0, 0.0, 31.17]], "symbols": ["Sn", "S", "S", "Sn", "S", "S", "Sn", "S", "S", "Sn", "S", "S", "Sn", "S", "S", "Sn", "S", "S", "Sn", "S", "S", "Sn", "S", "S", "V", "V", "V", "V", "V", "V", "V", "V", "V", "V", "V", "V", "V", "V", "V", "V", "V", "V", "V", "V", "V", "V", "V", "V", "V", "V", "V", "V", "V", "V", "V", "V", "V", "V", "V", "V", "V", "V", "V", "V", "V", "V", "V", "V", "V", "V", "V", "V", "V", "V", "V", "V", "V", "V", "V", "V", "V", "V", "V", "V", "V", "V", "V", "V", "V", "V", "V", "V", "V", "V", "V", "V", "V", "V", "V", "V", "V", "V", "V", "V", "V", "V", "V", "V", "V", "V", "V", "V", "V", "V"], "positions_A": [[-18.338, 6.395, 22.659], [-18.384, 8.545, 24.049], [-16.315, 7.388, 19.318], [-20.076, 9.567, 22.4], [-20.202, 11.656, 23.896], [-17.644, 11.581, 19.236], [-14.772, 6.371, 22.602], [-14.706, 8.562, 23.938], [-12.781, 7.398, 19.219], [-16.587, 9.544, 22.492], [-16.529, 11.683, 23.903], [-14.487, 10.259, 19.417], [-18.372, 12.846, 22.544], [-18.375, 14.852, 24.17], [-16.123, 14.285, 19.204], [-11.094, 6.418, 22.507], [-11.08, 8.498, 24.034], [-9.456, 7.35, 19.408], [-12.838, 9.472, 22.407], [-12.87, 11.683, 23.718], [-11.183, 10.166, 19.222], [-14.766, 12.767, 22.368], [-14.712, 14.793, 23.97], [-12.864, 13.842, 19.329], [-3.38, 6.951, 17.674], [-2.15, 4.704, 17.76], [-1.044, 2.406, 17.597], [0.026, 0.0, 17.833], [-5.896, 6.658, 17.586], [-4.841, 4.416, 17.668], [-3.663, 2.129, 17.841], [-2.567, -0.228, 17.539], [-8.363, 6.446, 17.676], [-7.377, 4.097, 17.512], [-6.202, 1.942, 17.472], [-5.08, -0.51, 17.675], [-9.839, 4.037, 17.48], [-8.688, 1.827, 17.47], [-7.635, -0.571, 17.753], [-2.559, 8.23, 15.494], [-1.462, 5.909, 15.494], [-9.504, 0.422, 15.494], [-8.407, -1.899, 15.494], [-5.117, 8.019, 15.494], [-4.021, 5.698, 15.494], [-2.924, 3.376, 15.494], [-1.828, 1.055, 15.494], [-5.848, -1.688, 15.494], [-6.579, 5.487, 15.494], [-5.483, 3.166, 15.494], [-4.386, 0.844, 15.494], [-9.138, 5.276, 15.494], [-8.041, 2.954, 15.494], [-6.945, 0.633, 15.494], [0.0, 0.0, 13.338], [-9.869, 4.01, 13.338], [-8.772, 1.688, 13.338], [-7.676, -0.633, 13.338], [-2.559, -0.211, 13.338], [-3.29, 6.964, 13.338], [-2.193, 4.643, 13.338], [-1.097, 2.321, 13.338], [-5.117, -0.422, 13.338], [-5.848, 6.753, 13.338], [-4.752, 4.432, 13.338], [-3.655, 2.11, 13.338], [-8.407, 6.542, 13.338], [-7.31, 4.221, 13.338], [-6.214, 1.899, 13.338], [-8.407, -1.899, 11.184], [-9.138, 5.276, 11.184], [-8.041, 2.954, 11.184], [-6.945, 0.633, 11.184], [-1.828, 1.055, 11.184], [-2.559, 8.23, 11.184], [-1.462, 5.909, 11.184], [-9.504, 0.422, 11.184], [-4.386, 0.844, 11.184], [-5.117, 8.019, 11.184], [-4.021, 5.698, 11.184], [-2.924, 3.376, 11.184], [-5.848, -1.688, 11.184], [-6.579, 5.487, 11.184], [-5.483, 3.166, 11.184], [-7.676, -0.633, 9.003], [-8.407, 6.542, 9.003], [-7.31, 4.221, 9.003], [-6.214, 1.899, 9.003], [-1.097, 2.321, 9.003], [0.0, 0.0, 9.003], [-9.869, 4.01, 9.003], [-8.772, 1.688, 9.003], [-3.655, 2.11, 9.003], [-2.559, -0.211, 9.003], [-3.29, 6.964, 9.003], [-2.193, 4.643, 9.003], [-5.117, -0.422, 9.003], [-5.848, 6.753, 9.003], [-4.752, 4.432, 9.003], [-6.945, 0.633, 7.0], [-5.848, -1.688, 7.0], [-6.579, 5.487, 7.0], [-5.483, 3.166, 7.0], [-9.504, 0.422, 7.0], [-8.407, -1.899, 7.0], [-9.138, 5.276, 7.0], [-8.041, 2.954, 7.0], [-2.924, 3.376, 7.0], [-1.828, 1.055, 7.0], [-2.559, 8.23, 7.0], [-1.462, 5.909, 7.0], [-4.386, 0.844, 7.0], [-5.117, 8.019, 7.0], [-4.021, 5.698, 7.0]]}, "structure_after_dft": {"cell_A": [[-1.828, 9.496, 0.0], [-9.138, -3.165, 0.0], [0.0, 0.0, 31.17]], "symbols": ["Sn", "S", "S", "Sn", "S", "S", "Sn", "S", "S", "Sn", "S", "S", "Sn", "S", "S", "Sn", "S", "S", "Sn", "S", "S", "Sn", "S", "S", "V", "V", "V", "V", "V", "V", "V", "V", "V", "V", "V", "V", "V", "V", "V", "V", "V", "V", "V", "V", "V", "V", "V", "V", "V", "V", "V", "V", "V", "V", "V", "V", "V", "V", "V", "V", "V", "V", "V", "V", "V", "V", "V", "V", "V", "V", "V", "V", "V", "V", "V", "V", "V", "V", "V", "V", "V", "V", "V", "V", "V", "V", "V", "V", "V", "V", "V", "V", "V", "V", "V", "V", "V", "V", "V", "V", "V", "V", "V", "V", "V", "V", "V", "V", "V", "V", "V", "V", "V", "V"], "positions_A": [[-18.34, 6.403, 22.536], [-18.367, 8.523, 23.984], [-16.386, 7.336, 19.286], [-20.123, 9.568, 22.416], [-20.191, 11.65, 23.932], [-17.647, 11.586, 19.198], [-14.735, 6.39, 22.503], [-14.701, 8.539, 23.915], [-12.791, 7.403, 19.182], [-16.566, 9.562, 22.463], [-16.534, 11.672, 23.927], [-14.49, 10.267, 19.34], [-18.374, 12.788, 22.519], [-18.357, 14.861, 24.042], [-16.128, 14.278, 19.182], [-11.054, 6.389, 22.476], [-11.047, 8.491, 23.966], [-9.45, 7.366, 19.335], [-12.841, 9.519, 22.436], [-12.865, 11.68, 23.821], [-11.21, 10.143, 19.162], [-14.744, 12.717, 22.399], [-14.713, 14.802, 23.917], [-12.879, 13.796, 19.287], [-3.383, 6.979, 17.595], [-2.169, 4.659, 17.652], [-1.064, 2.381, 17.525], [0.037, -0.009, 17.731], [-5.89, 6.675, 17.514], [-4.852, 4.429, 17.6], [-3.687, 2.133, 17.738], [-2.569, -0.229, 17.5], [-8.352, 6.454, 17.61], [-7.364, 4.13, 17.441], [-6.224, 1.946, 17.453], [-5.054, -0.499, 17.598], [-9.83, 4.024, 17.457], [-8.703, 1.813, 17.428], [-7.671, -0.595, 17.647], [-2.559, 8.23, 15.423], [-1.462, 5.909, 15.423], [-9.504, 0.422, 15.423], [-8.407, -1.899, 15.423], [-5.117, 8.019, 15.423], [-4.021, 5.698, 15.423], [-2.924, 3.376, 15.423], [-1.828, 1.055, 15.423], [-5.848, -1.688, 15.423], [-6.579, 5.487, 15.423], [-5.483, 3.166, 15.423], [-4.386, 0.844, 15.423], [-9.138, 5.276, 15.423], [-8.041, 2.954, 15.423], [-6.945, 0.633, 15.423], [0.0, 0.0, 13.332], [-9.869, 4.01, 13.332], [-8.772, 1.688, 13.332], [-7.676, -0.633, 13.332], [-2.559, -0.211, 13.332], [-3.29, 6.964, 13.332], [-2.193, 4.643, 13.332], [-1.097, 2.321, 13.332], [-5.117, -0.422, 13.332], [-5.848, 6.753, 13.332], [-4.752, 4.432, 13.332], [-3.655, 2.11, 13.332], [-8.407, 6.542, 13.332], [-7.31, 4.221, 13.332], [-6.214, 1.899, 13.332], [-8.407, -1.899, 11.212], [-9.138, 5.276, 11.212], [-8.041, 2.954, 11.212], [-6.945, 0.633, 11.212], [-1.828, 1.055, 11.212], [-2.559, 8.23, 11.212], [-1.462, 5.909, 11.212], [-9.504, 0.422, 11.212], [-4.386, 0.844, 11.212], [-5.117, 8.019, 11.212], [-4.021, 5.698, 11.212], [-2.924, 3.376, 11.212], [-5.848, -1.688, 11.212], [-6.579, 5.487, 11.212], [-5.483, 3.166, 11.212], [-7.676, -0.633, 9.091], [-8.407, 6.542, 9.091], [-7.31, 4.221, 9.091], [-6.214, 1.899, 9.091], [-1.097, 2.321, 9.091], [0.0, 0.0, 9.091], [-9.869, 4.01, 9.091], [-8.772, 1.688, 9.091], [-3.655, 2.11, 9.091], [-2.559, -0.211, 9.091], [-3.29, 6.964, 9.091], [-2.193, 4.643, 9.091], [-5.117, -0.422, 9.091], [-5.848, 6.753, 9.091], [-4.752, 4.432, 9.091], [-6.945, 0.633, 7.108], [-5.848, -1.688, 7.108], [-6.579, 5.487, 7.108], [-5.483, 3.166, 7.108], [-9.504, 0.422, 7.108], [-8.407, -1.899, 7.108], [-9.138, 5.276, 7.108], [-8.041, 2.954, 7.108], [-2.924, 3.376, 7.108], [-1.828, 1.055, 7.108], [-2.559, 8.23, 7.108], [-1.462, 5.909, 7.108], [-4.386, 0.844, 7.108], [-5.117, 8.019, 7.108], [-4.021, 5.698, 7.108]]}}], "notes_on_the_results": {"notes": ["a bond in the sheet has changed by over 10%, so the barriers only say where the free sheet's edges would lie"]}, "run_times": ["starting structure from the learned potential PET-MAD, 2 runs (99 to 114 atoms): 97 to 115 s each on 16 vCPUs (AMD EPYC).", "r²SCAN+rVV10 relaxation in our DFT code, 2 runs (99 to 114 atoms): 340 to 488 s each on 60 vCPUs (AMD EPYC).", "r²SCAN+rVV10 single point in our DFT code, 2 runs (99 to 114 atoms): 191 to 250 s each on 60 vCPUs (AMD EPYC).", "r²SCAN+rVV10 single points on the whole and its two parts in our DFT code, 2 runs (99 to 114 atoms): 169 to 540 s each on 60 vCPUs (AMD EPYC, Intel Xeon)."]}